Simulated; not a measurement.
{"material": "amorphous Nb₅₀Ti₅₀ oxide", "nominal_atomic_percent": {"Nb": 15.38, "O": 69.23, "Ti": 15.38}, "how_its_cells_were_made": "The learned potential PET-MAD-S 1.6 cooled 6 melts of about 104 atoms (starting temperature 3200 to 3800 K) at 69 to 83 K/ps, with its pressure corrected to DFT's, to 45% of their starting temperature, and then to 300 K in a few ps. VASP, in r²SCAN+rVV10 without spin, then relaxed each glass's atoms and volume at 0 K. Springs kept the hot anions from pairing. So fast a quench leaves more disorder than a real glass has, and the composition may really crystallise or unmix.", "cells": 6, "density": {"method": "The volume that VASP's r²SCAN+rVV10 gave after the learned potential's quench.", "known_error": "It was 4% from the measured density (root mean square) in 45 oxide glasses and dense films.", "g_per_cm3": 4.28}, "thermal_conductivity": {"method": "Calculated by the harmonic theory of Allen and Feldman, in r²SCAN+rVV10 without spin, by our plane-wave PAW DFT code. That relaxed each cell's atoms again at its volume, to 0.003 eV/Å, and found its force constants by perturbation theory, at 500 eV and Γ. They were interpolated to 4×4×4 wavevectors, with the long-ranged forces of the Born charges. A mode's diffusivity sums its couplings to the others by the heat flux, and we gave that sum's delta function a Gaussian's standard deviation of 1.1 meV, which is four spacings of the lower half of the modes. The modes have Bose–Einstein statistics, and the structure is frozen at every temperature. Anharmonicity, the long free paths of sound waves, any electrons' heat and a film's interfaces are left out.", "known_error": "It usually reads low, and it failed its check on films. For about 55 bulk oxide glasses at room temperature, it gave a median 0.8 of the measured value, and 0.65 to 1.1 for eight in ten. About a quarter of those were measured as diffusivities, which we multiplied by our own heat capacities. For 19 oxide and nitride films the median was 0.8 too, but that range was 0.5 to 1.6, and it predicted the changes between one laboratory's films no better than assuming none. In–Zn and In–Ga–Zn oxides read 0.45 to 0.75, and no oxide of Hf or Zr could be checked. Other temperatures are nearly unchecked, and the cold values can be much lower still, as Si₃N₄'s was at 100 K.", "numerical_tests": "In tests on three to fourteen oxide cells each, other k-points, a higher cutoff or HSE06 moved the value at 300 K by under 2%. Twice the atoms moved Al₂O₃'s by 2%, and SiO₂'s by −1 ± 8%. VASP's force constants, with our own sum, agreed within 3% in two cells.", "cautions": ["Some of these results are doubtful; see the notes after them."], "at_300_k_w_per_m_k": 0.962, "its_standard_error_over_the_cells": 0.03, "by_cell_at_300_k_w_per_m_k": {"1": 0.911, "2": 1.01, "3": 0.851, "4": 1.01, "5": 0.998, "6": 0.997}, "thermal_diffusivity_at_300_k_mm2_per_s": 0.402, "by_temperature_w_per_m_k": {"100 K": 0.462, "150 K": 0.654, "200 K": 0.791, "250 K": 0.89, "300 K": 0.962, "400 K": 1.06, "500 K": 1.11, "600 K": 1.14}, "notes_on_the_results": {"cautions": ["In cells 1 and 4, some interpolated modes away from Γ are imaginary, and are left out."]}}, "minimum_thermal_conductivity": {"method": "Cahill and Pohl's formula, for comparison, with the speeds of sound from Voigt's averages of VASP's r²SCAN+rVV10 elastic constants. For those a learned potential proposed how the ions follow a strain.", "known_error": "For about 75 oxides and nitrides, the value at 300 K was a median 1.0 times the measured one, and 0.7 to 1.6 for eight in ten. Such cells' Young's moduli average about a fifth under the measured ones, so the speeds are probably a tenth low.", "longitudinal_and_transverse_speeds_km_per_s": [5.41, 2.95], "at_300_k_w_per_m_k": 1.0, "at_high_temperature_w_per_m_k": 1.2}, "thermodynamics": {"method": "Our harmonic sums over the same r²SCAN+rVV10 modes of our DFT code, at constant volume.", "known_error": "They weren't checked against measurements. They leave out anharmonicity, expansion, the glass transition and the configurational entropy.", "heat_capacity_j_per_g_k": {"100 K": 0.215, "150 K": 0.337, "200 K": 0.433, "250 K": 0.505, "300 K": 0.559, "400 K": 0.629, "500 K": 0.669, "600 K": 0.695}, "vibrational_entropy_at_300_k_j_per_k_and_mole_of_atoms": 18.3, "zero_point_energy_mev_per_atom": 73.1}, "vibrations": {"method": "Our sums over the same harmonic r²SCAN+rVV10 modes and Allen–Feldman diffusivities of our DFT code, with the cells pooled. A participation ratio is 1 where all atoms share a mode's energy equally.", "known_error": "They weren't checked against measurements. In four cells of various glasses, VASP's wavenumbers agreed within about 5 cm⁻¹ (root mean square). So small a cell describes the lowest band poorly, and overstates a localised mode's participation ratio.", "columns": ["per cent of the modes", "their mean diffusivity in mm²/s", "per cent of the conductivity at 300 K", "their mean participation ratio at Γ", "per cent of the infrared intensity at Γ, by the Born charges of every cell"], "by_wavenumber_per_cm": {"0 to 50": [1.2, 1.19, 4.8, 0.22, 0.1], "50 to 100": [5.6, 0.628, 11.7, 0.34, 0.7], "100 to 150": [7.8, 0.522, 13.3, 0.39, 1.7], "150 to 200": [8.8, 0.461, 12.9, 0.45, 3.7], "200 to 250": [9.3, 0.419, 11.9, 0.46, 6.6], "250 to 300": [8.8, 0.396, 10.2, 0.46, 8.1], "300 to 350": [7.8, 0.342, 7.4, 0.45, 8.8], "350 to 400": [7.3, 0.318, 6.0, 0.43, 7.6], "400 to 450": [6.9, 0.287, 4.8, 0.4, 8.5], "450 to 500": [6.6, 0.279, 4.1, 0.38, 9.6], "500 to 550": [5.9, 0.262, 3.2, 0.33, 10.1], "550 to 600": [5.1, 0.266, 2.5, 0.3, 10.7], "600 to 650": [4.6, 0.264, 2.1, 0.3, 8.7], "650 to 700": [3.3, 0.234, 1.2, 0.26, 5.2], "700 to 750": [1.6, 0.262, 0.6, 0.19, 2.2], "750 to 800": [2.0, 0.336, 0.8, 0.29, 2.1], "800 to 850": [2.4, 0.363, 0.9, 0.25, 2.1], "850 to 900": [2.2, 0.338, 0.7, 0.21, 1.9], "900 to 950": [2.1, 0.339, 0.6, 0.17, 1.3], "950 to 1000": [0.8, 0.186, 0.1, 0.09, 0.4]}}, "dielectric_response": {"method": "Perturbation theory in r²SCAN+rVV10 by our DFT code, on a shifted 2×2×2 mesh, with the ions' part from the harmonic modes at Γ. One soft mode can dominate that part in a cell, so these are medians over every cell.", "known_error": "These weren't themselves checked against measurements. In 356 oxide cells both constants were a median 2% above those of a method in VASP, whose static constant erred by about 25% against measured oxides. That one was 1.6 to 1.8 times too high for five of nine films with much La or Zr, and only 0.4 to 0.6 of the four highest measured constants, those of Nb₂O₅, SrTa₂O₆, LaLuO₃ and a bismuth borate.", "electronic_dielectric_constant": 5.2, "static_dielectric_constant": 30.3, "mean_born_charges_e": {"Nb": 6.38, "O": -2.63, "Ti": 5.37}}, "run_times": ["r²SCAN+rVV10 relaxation, perturbation theory with a field and Allen–Feldman sums in our DFT code, 6 runs (104 atoms): 572 to 815 s each on 16 vCPUs (AMD EPYC, Intel Xeon)."]}